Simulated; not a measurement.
{"formula": "Fe6Co5Ir", "space_group": "Immm", "property": "orbital make-up of the electronic states", "method": {"name": "r²SCAN, with Löwdin's projections of the states", "program": "our DFT code", "known_error": "In our tests on 61 crystals, our DFT code and VASP agreed within 0.05 eV on a centre and 1 point on a share nine times in ten, but another choice of orbitals often changes a share by 10 to 60% of itself, and typically moves a centre by 0.1 eV, or by 0.3 for an early metal's d and 0.7 for a metal's p."}, "notes": ["Our DFT code projects the states on free atoms' orbitals, made orthogonal by Löwdin's method, and our own script averages over energy, so counts and shares are approximate.", "A shell's centre is the mean energy of the middle 80% of its filled states, over all its element's atoms, and its marks are the means around their 10% and 90% points. Its count includes its share of the bonds, so a formally empty shell has one too.", "Energies are from the Fermi level, and states are counted down to −12 eV. A shell may have gaps between its marks, so its centre is a mean and needn't be a level. Weight in a distant band can pull a mark far out, and the centre too.", "Densities of states are of both spins, and are converged to about 5%, except beside narrow peaks and in dips. Those at the Fermi level are averaged over about 0.1 eV, so beside a steep edge they take in its tail.", "The rest of the states lies in shells that aren't named, such as most elements' outer s, or in no orbital, as between the atoms. Most metals' empty p shells aren't projected on, so their neighbours' counts and shares take in part of that weight.", "These states are calculated without spin–orbit coupling, which would split Ir 5d.", "The remaining notes are on the crystal's structure and ground state.", "r²SCAN puts the magnetic metals Cr, Fe and Co too low in energy beside many of their compounds, so one that has been made can seem unstable, most of all where that element is among its competing phases.", "The magnetic orders were compared without spin–orbit coupling, which is strong on Ir, and can change which is lowest.", "r²SCAN can give a metal moments that are too large, or that the real one lacks, and can choose the wrong order."], "structure": {"cell": {"a": 4.064, "b": 5.75, "c": 12.185}, "sites": [["Fe", "4g", 0, 0.2391, 0], ["Fe", "8l", 0, 0.2553, 0.3296], ["Co", "2b", 0, 0.5, 0.5], ["Co", "4i", 0, 0, 0.1675], ["Co", "4j", 0.5, 0, 0.3345], ["Ir", "2c", 0.5, 0.5, 0]], "relaxed_in": "r²SCAN", "starting_structure": "a calculated one from the Alexandria database"}, "values": {"filled_shells": {"Fe 3d": {"electrons_per_atom": 6.6, "centre_eV": -3.69, "lower_mark_eV": -5.7, "upper_mark_eV": -1.8}, "Co 3d": {"electrons_per_atom": 7.8, "centre_eV": -3.03, "lower_mark_eV": -5.2, "upper_mark_eV": -1.6}, "Ir 5d": {"electrons_per_atom": 8.2, "centre_eV": -3.72, "lower_mark_eV": -6.0, "upper_mark_eV": -1.5}}, "states_at_the_fermi_level_per_eV_per_atom": 0.42, "mean_states_per_eV_per_atom_in_ranges_from_the_fermi_level": {"−1.5 to 0 eV": 0.37, "−0.3 to 0 eV": 0.28, "0 to 0.3 eV": 0.73, "0 to 1.5 eV": 1.21}, "shares_at_the_fermi_level_percent": {"Fe 3d": 57, "Co 3d": 17, "Ir 5d": 5, "the rest": 21}, "states_at_the_fermi_level_per_eV_per_atom_of_its_element": {"Fe 3d": 0.48, "Co 3d": 0.17, "Ir 5d": 0.26}}, "ground_state": {"method": "r²SCAN", "program": "our DFT code", "energy_above_hull_meV_per_atom": 8, "magnetic_order": "ferromagnetic"}, "notes_on_the_results": {"notes": ["Within 1.5 eV of the Fermi level the density of states, per eV and atom and averaged over about 0.1 eV, is highest (2.11) at +1.40 eV. Within 1.5 eV of the Fermi level it is lowest (0.17) at −0.55 eV."]}, "run_times": {"this_property": ["Our DFT code, r²SCAN single point with density of states (12 atoms, 9×9×9 k-mesh, 17×17×17 k-mesh for the density of states, spin-polarised): 1.7 min on 16 vCPUs (AMD EPYC)."]}}